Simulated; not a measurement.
{"material": "monolayer h-BN on Cr(110)", "family": "monolayer boron nitride on conductors", "design": {"channel": "h-BN", "contact": "Cr", "face": null}, "system": "monolayer h-BN on Cr(110)", "channel": "h-BN", "contact": "Cr", "contact_structure": "bcc", "contact_face": "(110)", "method": "One unstrained sheet on a slab of the contact, relaxed in r²SCAN+rVV10 by our DFT code, with 0.1 eV of Gaussian smearing, from a structure that the learned potential PET-MAD had chosen and relaxed. The free sheet's HSE06 band edges, with spin–orbit shifts from r²SCAN in VASP, are placed by the electrostatic potential at the sheet's innermost atoms. The values are the cells' weighted mean.", "check_against_measurements": {"summary": "Against published spectra on nine clean conductors (graphite, and faces of Cu, Ni, Pt, Ir, Rh and Ru, such as those of Fernandez et al.), the hole barriers were all too low, by 0.49 eV on average. The change from one contact to another was 0.40 eV off (root mean square), against 0.93 for predicting no change, or 0.39 against 0.52 without Ni. Rh counts at the upper of its two bands, and Ru at an upper band that was read by eye from a figure of Brugger et al. (2008). With the value that they state, the change is 1.14 eV off, against 1.44. A tenth measured contact gave no result. The other properties, the metallic compounds and the layered conductors but graphite weren't compared. These figures are from single relaxations, with no second start close to the contact.", "properties": {"hole barrier": {"bar": "missed, with an error in a change of 1.14 eV if Ru counts at its source's own value, against a bar of 0.40 and 1.44 for predicting no change, though the least resolved change rests on the 0.40 eV that its upper band gives", "least_change_taken_as_resolved": "0.4 eV"}}}, "known_limit": "A grown sheet's large moiré, with its tightly and loosely bound regions, isn't represented. Free h-BN's calculated conduction edge lies at Γ and near the vacuum level, so it is probably a diffuse state outside the sheet, which a contact would move. It was shifted rigidly all the same. The barrier to the sheet's own band at K is about 0.5 eV higher.", "limits": "This is an ideal, clean and static contact to an undoped sheet, unlike a metal that is evaporated straight onto one. The free sheet's edges are moved rigidly, which leaves out the contact's screening of the gap and the mixing of their states. Barriers read from transistors can be far lower. Only pure Fe, Co and Ni have spin, and no charge density wave is looked for, though a contact's free top layer can relax into one. The sheet can shift one thin slab's work function by up to about 0.3 eV.", "caution": "Some of these results are doubtful; see the notes after them.", "definitions": "The electron barrier is the sheet's conduction edge less the Fermi level, and the hole barrier the Fermi level less its valence edge. The spacing is between the two facing planes of atoms. The work of separation parts the two without letting either relax.", "free_sheet": {"structure": "honeycomb", "lattice_A": [2.499, 2.499], "ionisation_energy_eV": 6.576, "electron_affinity_eV": 0.955}, "values": {"electron_barrier_eV": 1.904, "hole_barrier_eV": 3.717, "work_function_of_slab_underside_eV": 4.947, "vacuum_level_change_on_adding_sheet_eV": -1.588, "rigid_work_of_separation_J_per_m2": 0.853, "spacing_between_outer_planes_A": 2.209}, "cells": [{"contact_thickness": "5 planes", "contact_strains": [0.0224, 0.0017], "area_A2": 86.56, "weight": 0.5, "values": {"electron_barrier_eV": 1.912, "hole_barrier_eV": 3.708, "work_function_of_slab_underside_eV": 4.929, "vacuum_level_change_on_adding_sheet_eV": -1.558, "rigid_work_of_separation_J_per_m2": 0.863, "spacing_between_outer_planes_A": 2.209}, "largest_force_eV_per_A": 0.037, "structure_from_learned_potential": {"cell_A": [[-7.498, 4.329, 0.0], [-8.748, -6.494, 0.0], [0.0, 0.0, 24.449]], "symbols": ["B", "N", "B", "N", "B", "N", "B", "N", "B", "N", "B", "N", "B", "N", "B", "N", "B", "N", "B", "N", "B", "N", "B", "N", "B", "N", "B", "N", "B", "N", "B", "N", "Cr", "Cr", "Cr", "Cr", "Cr", "Cr", "Cr", "Cr", "Cr", "Cr", "Cr", "Cr", "Cr", "Cr", "Cr", "Cr", "Cr", "Cr", "Cr", "Cr", "Cr", "Cr", "Cr", "Cr", "Cr", "Cr", "Cr", "Cr", "Cr", "Cr", "Cr", "Cr", "Cr", "Cr", "Cr", "Cr", "Cr", "Cr", "Cr", "Cr", "Cr", "Cr", "Cr", "Cr", "Cr", "Cr", "Cr", "Cr", "Cr", "Cr", "Cr", "Cr", "Cr", "Cr", "Cr", "Cr", "Cr", "Cr", "Cr", "Cr", "Cr", "Cr", "Cr", "Cr", "Cr", "Cr", "Cr", "Cr", "Cr", "Cr", "Cr", "Cr", "Cr", "Cr", "Cr"], "positions_A": [[-20.683, 1.565, 17.042], [-20.719, 3.009, 17.186], [-16.956, -0.639, 17.037], [-16.912, 0.799, 17.113], [-18.162, 1.546, 17.151], [-18.186, 2.977, 17.334], [-19.437, 3.697, 17.195], [-19.431, 5.134, 17.103], [-14.455, -0.607, 17.046], [-14.427, 0.846, 17.085], [-15.682, 1.538, 16.918], [-15.69, 3.003, 16.972], [-16.964, 3.714, 17.033], [-16.944, 5.153, 17.075], [-13.183, 1.563, 17.135], [-13.187, 2.984, 17.449], [-14.416, 3.694, 17.164], [-14.454, 5.143, 16.963], [-15.708, 5.89, 17.033], [-15.682, 7.314, 17.345], [-10.684, 1.539, 16.956], [-10.673, 2.988, 17.101], [-11.955, 3.691, 17.13], [-11.956, 5.127, 17.081], [-13.182, 5.868, 16.912], [-13.158, 7.303, 17.111], [-9.432, 3.709, 17.2], [-9.476, 5.163, 17.18], [-10.711, 5.876, 17.037], [-10.671, 7.343, 17.089], [-6.934, 3.681, 17.15], [-6.956, 5.118, 17.092], [-13.844, -1.189, 14.86], [-11.76, -0.049, 14.85], [-9.51, 0.871, 14.874], [-7.235, 1.829, 14.825], [-5.106, 2.899, 14.855], [-11.523, -2.635, 14.865], [-9.201, -1.574, 14.823], [-7.085, -0.528, 14.916], [-4.685, 0.482, 14.872], [-2.391, 1.323, 14.86], [-9.069, -3.956, 14.857], [-6.764, -3.111, 14.872], [-4.582, -1.973, 14.813], [-2.334, -1.051, 14.85], [0.027, 0.045, 14.858], [-7.748, -4.762, 12.904], [-5.499, -3.752, 12.904], [-10.748, 1.587, 12.904], [-8.498, 2.598, 12.904], [-6.249, 3.608, 12.904], [-12.747, -1.876, 12.904], [-10.498, -0.866, 12.904], [-8.248, 0.144, 12.904], [-5.999, 1.154, 12.904], [-12.497, -4.329, 12.904], [-10.248, -3.319, 12.904], [-7.998, -2.309, 12.904], [-5.749, -1.299, 12.904], [-3.499, -0.289, 12.904], [-1.25, 0.722, 12.904], [-8.998, -4.04, 10.898], [-6.748, -3.03, 10.898], [-4.499, -2.02, 10.898], [-2.25, -1.01, 10.898], [-8.748, -6.494, 10.898], [-13.997, -1.154, 10.898], [-11.747, -0.144, 10.898], [-9.498, 0.866, 10.898], [-7.248, 1.876, 10.898], [-4.999, 2.886, 10.898], [-11.497, -2.598, 10.898], [-9.248, -1.587, 10.898], [-6.998, -0.577, 10.898], [-4.749, 0.433, 10.898], [-2.499, 1.443, 10.898], [-10.248, -3.319, 8.894], [-7.998, -2.309, 8.894], [-5.749, -1.299, 8.894], [-3.499, -0.289, 8.894], [-9.998, -5.772, 8.894], [-7.748, -4.762, 8.894], [-5.499, -3.752, 8.894], [-10.748, 1.587, 8.894], [-8.498, 2.598, 8.894], [-6.249, 3.608, 8.894], [-12.747, -1.876, 8.894], [-10.498, -0.866, 8.894], [-8.248, 0.144, 8.894], [-5.999, 1.154, 8.894], [-3.749, 2.165, 8.894], [-11.497, -2.598, 7.0], [-9.248, -1.587, 7.0], [-6.998, -0.577, 7.0], [-4.749, 0.433, 7.0], [-2.499, 1.443, 7.0], [-8.998, -4.04, 7.0], [-6.748, -3.03, 7.0], [-4.499, -2.02, 7.0], [-2.25, -1.01, 7.0], [-8.748, -6.494, 7.0], [-13.997, -1.154, 7.0], [-11.747, -0.144, 7.0], [-9.498, 0.866, 7.0], [-7.248, 1.876, 7.0], [-4.999, 2.886, 7.0]]}, "structure_after_dft": {"cell_A": [[-7.498, 4.329, 0.0], [-8.748, -6.494, 0.0], [0.0, 0.0, 24.449]], "symbols": ["B", "N", "B", "N", "B", "N", "B", "N", "B", "N", "B", "N", "B", "N", "B", "N", "B", "N", "B", "N", "B", "N", "B", "N", "B", "N", "B", "N", "B", "N", "B", "N", "Cr", "Cr", "Cr", "Cr", "Cr", "Cr", "Cr", "Cr", "Cr", "Cr", "Cr", "Cr", "Cr", "Cr", "Cr", "Cr", "Cr", "Cr", "Cr", "Cr", "Cr", "Cr", "Cr", "Cr", "Cr", "Cr", "Cr", "Cr", "Cr", "Cr", "Cr", "Cr", "Cr", "Cr", "Cr", "Cr", "Cr", "Cr", "Cr", "Cr", "Cr", "Cr", "Cr", "Cr", "Cr", "Cr", "Cr", "Cr", "Cr", "Cr", "Cr", "Cr", "Cr", "Cr", "Cr", "Cr", "Cr", "Cr", "Cr", "Cr", "Cr", "Cr", "Cr", "Cr", "Cr", "Cr", "Cr", "Cr", "Cr", "Cr", "Cr", "Cr", "Cr", "Cr", "Cr"], "positions_A": [[-20.758, 1.421, 16.968], [-20.81, 2.862, 17.134], [-17.023, -0.8, 16.898], [-16.966, 0.64, 17.028], [-18.222, 1.366, 16.996], [-18.271, 2.804, 16.993], [-19.536, 3.538, 16.978], [-19.497, 4.98, 17.033], [-14.54, -0.757, 17.046], [-14.493, 0.699, 17.047], [-15.745, 1.4, 16.849], [-15.765, 2.861, 16.981], [-17.023, 3.587, 16.869], [-17.016, 5.016, 17.059], [-13.25, 1.414, 17.066], [-13.262, 2.832, 17.391], [-14.499, 3.549, 17.195], [-14.522, 4.991, 17.018], [-15.779, 5.742, 17.036], [-15.757, 7.162, 17.36], [-10.758, 1.394, 16.916], [-10.753, 2.843, 17.083], [-12.037, 3.549, 17.072], [-12.035, 4.983, 17.072], [-13.258, 5.716, 16.889], [-13.232, 7.156, 17.054], [-9.505, 3.552, 17.219], [-9.549, 5.001, 17.073], [-10.796, 5.714, 16.954], [-10.744, 7.184, 17.013], [-7.016, 3.529, 17.093], [-7.031, 4.961, 17.058], [-13.911, -1.198, 14.83], [-11.774, -0.055, 14.803], [-9.494, 0.855, 14.863], [-7.27, 1.865, 14.844], [-5.093, 2.873, 14.828], [-11.522, -2.593, 14.889], [-9.166, -1.58, 14.808], [-7.029, -0.545, 14.822], [-4.71, 0.451, 14.87], [-2.445, 1.357, 14.832], [-9.074, -3.985, 14.84], [-6.767, -3.122, 14.834], [-4.53, -1.992, 14.831], [-2.294, -1.023, 14.814], [0.06, 0.06, 14.826], [-7.748, -4.762, 12.919], [-5.499, -3.752, 12.919], [-10.748, 1.587, 12.919], [-8.498, 2.598, 12.919], [-6.249, 3.608, 12.919], [-12.747, -1.876, 12.919], [-10.498, -0.866, 12.919], [-8.248, 0.144, 12.919], [-5.999, 1.154, 12.919], [-12.497, -4.329, 12.919], [-10.248, -3.319, 12.919], [-7.998, -2.309, 12.919], [-5.749, -1.299, 12.919], [-3.499, -0.289, 12.919], [-1.25, 0.722, 12.919], [-8.998, -4.04, 10.935], [-6.748, -3.03, 10.935], [-4.499, -2.02, 10.935], [-2.25, -1.01, 10.935], [-8.748, -6.494, 10.935], [-13.997, -1.154, 10.935], [-11.747, -0.144, 10.935], [-9.498, 0.866, 10.935], [-7.248, 1.876, 10.935], [-4.999, 2.886, 10.935], [-11.497, -2.598, 10.935], [-9.248, -1.587, 10.935], [-6.998, -0.577, 10.935], [-4.749, 0.433, 10.935], [-2.499, 1.443, 10.935], [-10.248, -3.319, 8.939], [-7.998, -2.309, 8.939], [-5.749, -1.299, 8.939], [-3.499, -0.289, 8.939], [-9.998, -5.772, 8.939], [-7.748, -4.762, 8.939], [-5.499, -3.752, 8.939], [-10.748, 1.587, 8.939], [-8.498, 2.598, 8.939], [-6.249, 3.608, 8.939], [-12.747, -1.876, 8.939], [-10.498, -0.866, 8.939], [-8.248, 0.144, 8.939], [-5.999, 1.154, 8.939], [-3.749, 2.165, 8.939], [-11.497, -2.598, 7.058], [-9.248, -1.587, 7.058], [-6.998, -0.577, 7.058], [-4.749, 0.433, 7.058], [-2.499, 1.443, 7.058], [-8.998, -4.04, 7.058], [-6.748, -3.03, 7.058], [-4.499, -2.02, 7.058], [-2.25, -1.01, 7.058], [-8.748, -6.494, 7.058], [-13.997, -1.154, 7.058], [-11.747, -0.144, 7.058], [-9.498, 0.866, 7.058], [-7.248, 1.876, 7.058], [-4.999, 2.886, 7.058]]}}, {"contact_thickness": "6 planes", "contact_strains": [0.0224, 0.0017], "area_A2": 86.56, "weight": 0.5, "values": {"electron_barrier_eV": 1.895, "hole_barrier_eV": 3.726, "work_function_of_slab_underside_eV": 4.965, "vacuum_level_change_on_adding_sheet_eV": -1.619, "rigid_work_of_separation_J_per_m2": 0.844, "spacing_between_outer_planes_A": 2.208}, "largest_force_eV_per_A": 0.029, "structure_from_learned_potential": {"cell_A": [[-7.498, 4.329, 0.0], [-8.748, -6.494, 0.0], [0.0, 0.0, 26.452]], "symbols": ["B", "N", "B", "N", "B", "N", "B", "N", "B", "N", "B", "N", "B", "N", "B", "N", "B", "N", "B", "N", "B", "N", "B", "N", "B", "N", "B", "N", "B", "N", "B", "N", "Cr", "Cr", "Cr", "Cr", "Cr", "Cr", "Cr", "Cr", "Cr", "Cr", "Cr", "Cr", "Cr", "Cr", "Cr", "Cr", "Cr", "Cr", "Cr", "Cr", "Cr", "Cr", "Cr", "Cr", "Cr", "Cr", "Cr", "Cr", "Cr", "Cr", "Cr", "Cr", "Cr", "Cr", "Cr", "Cr", "Cr", "Cr", "Cr", "Cr", "Cr", "Cr", "Cr", "Cr", "Cr", "Cr", "Cr", "Cr", "Cr", "Cr", "Cr", "Cr", "Cr", "Cr", "Cr", "Cr", "Cr", "Cr", "Cr", "Cr", "Cr", "Cr", "Cr", "Cr", "Cr", "Cr", "Cr", "Cr", "Cr", "Cr", "Cr", "Cr", "Cr", "Cr", "Cr", "Cr", "Cr", "Cr", "Cr", "Cr", "Cr", "Cr", "Cr", "Cr", "Cr", "Cr", "Cr", "Cr", "Cr", "Cr"], "positions_A": [[-14.452, -2.078, 19.041], [-14.409, -0.641, 19.116], [-10.681, -4.204, 19.044], [-10.716, -2.759, 19.189], [-11.951, -2.047, 19.05], [-11.924, -0.594, 19.09], [-13.178, 0.098, 18.92], [-13.187, 1.563, 18.977], [-8.161, -4.221, 19.154], [-8.183, -2.791, 19.348], [-9.435, -2.072, 19.206], [-9.429, -0.636, 19.111], [-10.68, 0.122, 19.139], [-10.683, 1.544, 19.452], [-6.962, -2.055, 19.044], [-6.942, -0.616, 19.081], [-8.182, 0.099, 18.961], [-8.169, 1.548, 19.105], [-9.451, 2.252, 19.135], [-9.452, 3.687, 19.088], [-4.414, -2.076, 19.167], [-4.452, -0.626, 18.969], [-5.706, 0.122, 19.037], [-5.681, 1.546, 19.346], [-6.929, 2.27, 19.202], [-6.973, 3.724, 19.184], [-3.18, 0.099, 18.92], [-3.156, 1.534, 19.117], [-4.43, 2.242, 19.156], [-4.452, 3.679, 19.097], [-0.71, 0.108, 19.042], [-0.669, 1.575, 19.092], [-14.066, -1.07, 16.861], [-11.761, -0.223, 16.876], [-9.58, 0.913, 16.818], [-7.333, 1.835, 16.854], [-4.973, 2.929, 16.862], [-11.344, -2.632, 16.864], [-9.26, -1.494, 16.856], [-7.01, -0.573, 16.879], [-4.734, 0.385, 16.83], [-2.606, 1.457, 16.86], [-9.023, -4.08, 16.866], [-6.704, -3.018, 16.829], [-4.585, -1.971, 16.92], [-2.184, -0.961, 16.876], [0.109, -0.119, 16.864], [-7.748, -4.762, 14.91], [-5.499, -3.752, 14.91], [-10.748, 1.587, 14.91], [-8.498, 2.598, 14.91], [-6.249, 3.608, 14.91], [-12.747, -1.876, 14.91], [-10.498, -0.866, 14.91], [-8.248, 0.144, 14.91], [-5.999, 1.154, 14.91], [-12.497, -4.329, 14.91], [-10.248, -3.319, 14.91], [-7.998, -2.309, 14.91], [-5.749, -1.299, 14.91], [-3.499, -0.289, 14.91], [-1.25, 0.722, 14.91], [-8.998, -4.04, 12.905], [-6.748, -3.03, 12.905], [-4.499, -2.02, 12.905], [-2.25, -1.01, 12.905], [-8.748, -6.494, 12.905], [-13.997, -1.154, 12.905], [-11.747, -0.144, 12.905], [-9.498, 0.866, 12.905], [-7.248, 1.876, 12.905], [-4.999, 2.886, 12.905], [-11.497, -2.598, 12.905], [-9.248, -1.587, 12.905], [-6.998, -0.577, 12.905], [-4.749, 0.433, 12.905], [-2.499, 1.443, 12.905], [-10.248, -3.319, 10.898], [-7.998, -2.309, 10.898], [-5.749, -1.299, 10.898], [-3.499, -0.289, 10.898], [-9.998, -5.772, 10.898], [-7.748, -4.762, 10.898], [-5.499, -3.752, 10.898], [-10.748, 1.587, 10.898], [-8.498, 2.598, 10.898], [-6.249, 3.608, 10.898], [-12.747, -1.876, 10.898], [-10.498, -0.866, 10.898], [-8.248, 0.144, 10.898], [-5.999, 1.154, 10.898], [-3.749, 2.165, 10.898], [-11.497, -2.598, 8.892], [-9.248, -1.587, 8.892], [-6.998, -0.577, 8.892], [-4.749, 0.433, 8.892], [-2.499, 1.443, 8.892], [-8.998, -4.04, 8.892], [-6.748, -3.03, 8.892], [-4.499, -2.02, 8.892], [-2.25, -1.01, 8.892], [-8.748, -6.494, 8.892], [-13.997, -1.154, 8.892], [-11.747, -0.144, 8.892], [-9.498, 0.866, 8.892], [-7.248, 1.876, 8.892], [-4.999, 2.886, 8.892], [-12.747, -1.876, 7.0], [-10.498, -0.866, 7.0], [-8.248, 0.144, 7.0], [-5.999, 1.154, 7.0], [-3.749, 2.165, 7.0], [-10.248, -3.319, 7.0], [-7.998, -2.309, 7.0], [-5.749, -1.299, 7.0], [-3.499, -0.289, 7.0], [-1.25, 0.722, 7.0], [-7.748, -4.762, 7.0], [-5.499, -3.752, 7.0], [-10.748, 1.587, 7.0], [-8.498, 2.598, 7.0], [-6.249, 3.608, 7.0]]}, "structure_after_dft": {"cell_A": [[-7.498, 4.329, 0.0], [-8.748, -6.494, 0.0], [0.0, 0.0, 26.452]], "symbols": ["B", "N", "B", "N", "B", "N", "B", "N", "B", "N", "B", "N", "B", "N", "B", "N", "B", "N", "B", "N", "B", "N", "B", "N", "B", "N", "B", "N", "B", "N", "B", "N", "Cr", "Cr", "Cr", "Cr", "Cr", "Cr", "Cr", "Cr", "Cr", "Cr", "Cr", "Cr", "Cr", "Cr", "Cr", "Cr", "Cr", "Cr", "Cr", "Cr", "Cr", "Cr", "Cr", "Cr", "Cr", "Cr", "Cr", "Cr", "Cr", "Cr", "Cr", "Cr", "Cr", "Cr", "Cr", "Cr", "Cr", "Cr", "Cr", "Cr", "Cr", "Cr", "Cr", "Cr", "Cr", "Cr", "Cr", "Cr", "Cr", "Cr", "Cr", "Cr", "Cr", "Cr", "Cr", "Cr", "Cr", "Cr", "Cr", "Cr", "Cr", "Cr", "Cr", "Cr", "Cr", "Cr", "Cr", "Cr", "Cr", "Cr", "Cr", "Cr", "Cr", "Cr", "Cr", "Cr", "Cr", "Cr", "Cr", "Cr", "Cr", "Cr", "Cr", "Cr", "Cr", "Cr", "Cr", "Cr", "Cr", "Cr"], "positions_A": [[-14.566, -2.256, 18.886], [-14.512, -0.815, 19.03], [-10.805, -4.366, 18.975], [-10.857, -2.924, 19.132], [-12.086, -2.214, 19.042], [-12.037, -0.758, 19.048], [-13.291, -0.052, 18.861], [-13.317, 1.404, 19.011], [-8.27, -4.418, 19.01], [-8.319, -2.98, 19.002], [-9.582, -2.247, 18.98], [-9.541, -0.806, 19.044], [-10.793, -0.045, 19.066], [-10.81, 1.378, 19.367], [-7.071, -2.2, 18.888], [-7.06, -0.769, 19.064], [-8.301, -0.065, 18.921], [-8.3, 1.385, 19.079], [-9.582, 2.094, 19.053], [-9.578, 3.528, 19.067], [-4.551, -2.234, 19.201], [-4.567, -0.794, 19.033], [-5.824, -0.041, 19.044], [-5.808, 1.378, 19.371], [-7.051, 2.096, 19.224], [-7.091, 3.542, 19.057], [-3.305, -0.07, 18.898], [-3.282, 1.371, 19.055], [-4.565, 2.073, 19.093], [-4.575, 3.505, 19.056], [-0.842, -0.071, 18.932], [-0.791, 1.399, 19.014], [-14.084, -1.098, 16.845], [-11.776, -0.242, 16.835], [-9.528, 0.899, 16.837], [-7.291, 1.866, 16.816], [-4.936, 2.955, 16.828], [-11.416, -2.64, 16.836], [-9.278, -1.499, 16.815], [-7.003, -0.593, 16.871], [-4.779, 0.424, 16.847], [-2.595, 1.431, 16.827], [-9.032, -4.025, 16.888], [-6.646, -3.015, 16.821], [-4.523, -1.987, 16.816], [-2.22, -0.988, 16.875], [0.05, -0.103, 16.834], [-7.748, -4.762, 14.913], [-5.499, -3.752, 14.913], [-10.748, 1.587, 14.913], [-8.498, 2.598, 14.913], [-6.249, 3.608, 14.913], [-12.747, -1.876, 14.913], [-10.498, -0.866, 14.913], [-8.248, 0.144, 14.913], [-5.999, 1.154, 14.913], [-12.497, -4.329, 14.913], [-10.248, -3.319, 14.913], [-7.998, -2.309, 14.913], [-5.749, -1.299, 14.913], [-3.499, -0.289, 14.913], [-1.25, 0.722, 14.913], [-8.998, -4.04, 12.928], [-6.748, -3.03, 12.928], [-4.499, -2.02, 12.928], [-2.25, -1.01, 12.928], [-8.748, -6.494, 12.928], [-13.997, -1.154, 12.928], [-11.747, -0.144, 12.928], [-9.498, 0.866, 12.928], [-7.248, 1.876, 12.928], [-4.999, 2.886, 12.928], [-11.497, -2.598, 12.928], [-9.248, -1.587, 12.928], [-6.998, -0.577, 12.928], [-4.749, 0.433, 12.928], [-2.499, 1.443, 12.928], [-10.248, -3.319, 10.944], [-7.998, -2.309, 10.944], [-5.749, -1.299, 10.944], [-3.499, -0.289, 10.944], [-9.998, -5.772, 10.944], [-7.748, -4.762, 10.944], [-5.499, -3.752, 10.944], [-10.748, 1.587, 10.944], [-8.498, 2.598, 10.944], [-6.249, 3.608, 10.944], [-12.747, -1.876, 10.944], [-10.498, -0.866, 10.944], [-8.248, 0.144, 10.944], [-5.999, 1.154, 10.944], [-3.749, 2.165, 10.944], [-11.497, -2.598, 8.952], [-9.248, -1.587, 8.952], [-6.998, -0.577, 8.952], [-4.749, 0.433, 8.952], [-2.499, 1.443, 8.952], [-8.998, -4.04, 8.952], [-6.748, -3.03, 8.952], [-4.499, -2.02, 8.952], [-2.25, -1.01, 8.952], [-8.748, -6.494, 8.952], [-13.997, -1.154, 8.952], [-11.747, -0.144, 8.952], [-9.498, 0.866, 8.952], [-7.248, 1.876, 8.952], [-4.999, 2.886, 8.952], [-12.747, -1.876, 7.064], [-10.498, -0.866, 7.064], [-8.248, 0.144, 7.064], [-5.999, 1.154, 7.064], [-3.749, 2.165, 7.064], [-10.248, -3.319, 7.064], [-7.998, -2.309, 7.064], [-5.749, -1.299, 7.064], [-3.499, -0.289, 7.064], [-1.25, 0.722, 7.064], [-7.748, -4.762, 7.064], [-5.499, -3.752, 7.064], [-10.748, 1.587, 7.064], [-8.498, 2.598, 7.064], [-6.249, 3.608, 7.064]]}}], "notes_on_the_results": {"notes": ["in the first cell, the atoms of the sheet's lowest plane lie from 2.01 to 2.56 Å over the contact's top plane, and the barriers are means over places that differ by up to 0.46 eV", "in the second cell, the atoms of the sheet's lowest plane lie from 2.02 to 2.53 Å over the contact's top plane, and the barriers are means over places that differ by up to 0.39 eV", "some of the sheet's atoms lie about a bond's length from the contact's, so mixed states may lie in its gap"]}, "run_times": ["starting structure from the learned potential PET-MAD, 2 runs (107 to 122 atoms): 87 to 108 s each on 16 vCPUs (AMD EPYC).", "r²SCAN+rVV10 relaxation in our DFT code, 2 runs (107 to 122 atoms): 544 to 1,012 s each on 60 vCPUs (AMD EPYC).", "r²SCAN+rVV10 single point in our DFT code, 2 runs (107 to 122 atoms): 163 to 166 s each on 60 vCPUs (AMD EPYC).", "r²SCAN+rVV10 single points on the whole and its two parts in our DFT code, 2 runs (107 to 122 atoms): 89 to 175 s each on 60 vCPUs (AMD EPYC, Intel Xeon)."]}